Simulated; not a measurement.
{"formula": "KV5S8", "space_group": "Cm", "property": "magnetic ordering temperature, exchange couplings and magnons", "method": {"name": "r²SCAN fit to collinear orders' energies, with a classical Monte Carlo", "program": "The DFT code and UppASD 6.0.2", "known_error": "On insulators in our tests, it came within a quarter of the measured ordering temperature for 8 of 17, and was mostly too high."}, "notes": ["In a ferrimagnet the Curie–Weiss temperature describes only the susceptibility far above the transition, and says little about the transition itself.", "The Curie–Weiss temperature is much rougher than an ordering temperature, and can have the wrong sign where couplings compete.", "A coupling's neighbours are the number of such pairs that an atom of its first site has, on average.", "The model lacks the coupling between spins two steps apart along a row of neighbours that repeats every 3.50 Å. Where other fits of ours had such a coupling, it made 23 of 149 otherwise stable orders unstable, so a spiral isn't ruled out for the crystal.", "With the same couplings, quantum spins S would have mean-field and Curie–Weiss temperatures (S + 1)/S times as large as these classical ones.", "An element's sites are numbered as they come in the structure.", "The remaining notes are on the crystal's structure and ground state.", "r²SCAN can choose the wrong magnetic order, or give one to a crystal that really has none."], "caution": "Some of these results are doubtful; see the notes after them.", "values": {"curie_temperature_K": 267, "mean_field_temperature_K": 562, "curie_weiss_temperature_K": 335, "model_keeps_the_order": true, "magnon_bandwidth_meV": 293, "spin_wave_stiffness_meV_Å2": 803, "exchange_stiffness_pJ_per_m": 2.5, "mean_spins_with_what_they_induce_μB": {"V3": 2.0, "V1": 2.0, "V5": 2.0, "V2": 2.0, "V4": 2.0}, "chief_couplings": [{"pair": "V5–V4", "distance_Å": 3.08, "neighbours": 1, "spins": "parallel", "J_meV": 11.6}, {"pair": "V2–V4", "distance_Å": 3.11, "neighbours": 2, "spins": "parallel", "J_meV": 68.2}, {"pair": "V3–V1", "distance_Å": 3.11, "neighbours": 2, "spins": "parallel", "J_meV": 54.6}, {"pair": "V3–V5", "distance_Å": 3.43, "neighbours": 2, "spins": "opposed", "J_meV": -8.5}, {"pair": "V3–V3", "distance_Å": 3.5, "neighbours": 2, "spins": "parallel", "J_meV": -20.6}, {"pair": "V5–V5", "distance_Å": 3.5, "neighbours": 2, "spins": "parallel", "J_meV": 46.3}, {"pair": "V1–V5", "distance_Å": 3.77, "neighbours": 2, "spins": "opposed", "J_meV": -10.9}, {"pair": "V3–V2", "distance_Å": 4.46, "neighbours": 2, "spins": "opposed", "J_meV": -9.1}, {"pair": "V3–V4", "distance_Å": 4.52, "neighbours": 2, "spins": "opposed", "J_meV": -4.7}]}, "structure": {"cell": {"a": 17.658, "b": 3.504, "c": 8.584, "beta": 105.26}, "sites": [["K", "2a", 0, 0, 0], ["V", "2a", 0.1521, 0, 0.4851], ["V", "2a", 0.2143, 0, 0.8561], ["V", "2a", 0.5082, 0, 0.4981], ["V", "2a", 0.792, 0, 0.1544], ["V", "2a", 0.8456, 0, 0.5263], ["S", "2a", 0.0771, 0, 0.6681], ["S", "2a", 0.2616, 0, 0.3439], ["S", "2a", 0.3403, 0, 0.0163], ["S", "2a", 0.4187, 0, 0.6813], ["S", "2a", 0.5866, 0, 0.3161], ["S", "2a", 0.6655, 0, 0.993], ["S", "2a", 0.7388, 0, 0.6634], ["S", "2a", 0.9266, 0, 0.3447]], "relaxed_in": "r²SCAN", "starting_structure": "a calculated one from the Materials Project"}, "ground_state": {"method": "r²SCAN", "program": "dft", "energy_above_hull_meV_per_atom": 0, "magnetic_order": "ferrimagnetic"}, "notes_on_the_results": {"notes": ["The couplings are from the energies of collinear orders, with the relaxed crystal held. 23 runs were made, in cells of up to 28 atoms, of which 1 is left out, for moments that changed their sizes or directions. The k-meshes have 36 to 96 points.", "They are fitted to E = −Σ J e·e over pairs of unit vectors, so a positive J favours parallel spins. There are 17 couplings, out to 4.7 Å, which take in those of longer bonds. Of the couplings, 8 are too small to tell from none, and taken as none. The fit misses the energies by 2.6 meV per spin, where those energies span 120 meV per spin. With only 8 of the couplings it misses by 5.8, so the others may be standing in for something else, and the results are rough.", "All of one atom's couplings add up to: V3 +112, V1 +131, V5 +143, V2 +155, V4 +157 meV. In such a sum each counts as positive where it favours this order. In the model, parallel spins lie 27 meV per spin above this order, with the structure held.", "In the model this order is stable against every small turn, so no spiral, canting or other order lies lower.", "The magnons are from linear spin-wave theory without anisotropy. Their stiffness is the geometric mean of three principal values that run from 400 to 1200 meV Å².", "The remaining notes are on the crystal's structure and ground state.", "The crystal's relaxation began in space group C2/m with 14 atoms in the primitive cell, and didn't keep that symmetry.", "Against the structure on which the magnetic orders were first compared, the lowest one's relaxation shifts atoms by up to 0.13 Å.", "Calculated moments can open a gap as narrow as this crystal's in one that is really a metal, as r²SCAN's do in TaSe₂, though a real gap may also be wider."]}, "run_times": {"this_property": ["r²SCAN single point, 23 runs (spin-polarised): from 11 s (14 atoms, 96 k-points) to 1.7 min (28 atoms, 36 k-points) on 16 vCPUs (AMD EPYC), summing to 13 min.", "UppASD, classical Heisenberg Monte Carlo temperature scan with the model's ground state and spin waves (5 spins and 15 couplings per cell, supercells of some thousands of spins): 20 s on 16 vCPUs (AMD EPYC).", "Together these used 3.5 vCPU-hours."]}}